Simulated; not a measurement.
{"formula": "Sr2MnNpO6", "space_group": "P2_1/c", "property": "refractive index and optical absorption", "method": {"name": "r²SCAN+U by independent particles, moved to HSE06's gap, without excitons, local fields, phonons or spin–orbit coupling", "program": "dft", "known_error": "We have no test on magnets, and in our tests on 54 other crystals with direct gaps over 1.2 eV, it missed the refractive index measured below the gap by 3% on average."}, "notes": ["In a magnet one shift for all transitions is crude, and those within an ion's own shell, which colour many such crystals, are missing. With Np, spin–orbit coupling could lower the edge by anything from almost nothing to about 1.2 eV, and no value from this spectrum is corrected for that. If p, d or f levels of Np form a band edge, spin–orbit coupling mixes them, which can brighten a weak or forbidden transition, though not one that parity forbids. r²SCAN+U misplaces the f levels of Np, so the transitions from or to them are unreliable.", "Spin–orbit coupling, which is left out, splits a partly filled f shell, and may change the gap and this spectrum markedly.", "The onsets share the error of HSE06's gap. We have no test on such magnets, and in our tests on four magnetic dioxides of actinides HSE06 missed the measured gap by 0.3 eV on average.", "The remaining notes are on the crystal's structure and ground state.", "A partly filled 5f shell has several states in r²SCAN, and a calculation can end in one that is up to 0.1 eV per atom above the lowest, with another gap and another ranking of the magnetic orders.", "The ground state's moments on neptunium are the spins alone, without the orbital moments that spin–orbit coupling brings. The real moments on neptunium, and their order, may be quite different, or they may vanish.", "r²SCAN puts the filled 5f levels of neptunium too high and the empty ones too low, so the real gap may be much wider than r²SCAN's, as it was by 1.5 to 2 eV in our tests of three dioxides.", "With spin–orbit coupling a gap in r²SCAN+U is usually too narrow, so it needn't be nearer the real one than the gap without.", "r²SCAN+U can choose the wrong magnetic order, or give one to a crystal that really has none."], "values": {"refractive_index_at_long_wavelengths": 2.3, "electronic_permittivity": 5.27, "refractive_index_at_589_nm": 2.58, "refractive_index_at_589_nm_by_polarisation": {"at 25° from a": 2.57, "at 60° from c": 2.59, "along b": 2.59}, "birefringence_at_long_wavelengths": 0.01, "birefringence_at_589_nm": 0.024, "abbe_number": null, "onset_of_direct_absorption_at_1_per_μm_eV": 2.4, "onset_above_band_gap_eV": 0.14, "onset_of_direct_absorption_at_10_per_μm_eV": 2.54, "direct_absorption_at_589_nm_per_μm": 0, "efficiency_of_an_ideal_solar_cell_0.5_μm_thick_by_direct_absorption_percent": 13.8}, "structure": {"cell": {"a": 5.807, "b": 5.862, "c": 10.05, "beta": 125.18}, "sites": [["Sr", "4e", 0.2414, 0.0365, 0.749], ["Mn", "2a", 0, 0, 0], ["Np", "2d", 0.5, 0, 0.5], ["O", "4e", 0.1773, 0.2073, 0.4613], ["O", "4e", 0.2516, 0.7165, 0.4581], ["O", "4e", 0.3309, 0.0209, 0.2539]], "relaxed_in": "r²SCAN+U (U = 1.7 eV on Mn)", "starting_structure": "a calculated one from the Alexandria database"}, "ground_state": {"method": "r²SCAN+U", "program": "dft", "energy_above_hull_meV_per_atom": 0, "magnetic_order": "ferromagnetic"}, "notes_on_the_results": {"notes": ["Every transition is moved up by 0.87 eV, which makes the least direct gap 2.33 eV, as in HSE06. The band gap in HSE06 is 2.27 eV, and without phonons nothing is absorbed between the two.", "The transition across r²SCAN+U's least direct gap, at Γ, is weak: its Kane energy 2|p|²/m is 0.11 eV, as a mean over polarisations. The first transition at that point whose mean Kane energy is 1 eV or more lies 0.51 eV higher.", "The polarisations' onsets lie close together: their spread, from where one reaches 1 per μm to where all do, is 0.07 eV.", "Up to 9 eV, the mean ε₂, smoothed by 0.1 eV, has 5 peaks, of which the lowest in energy and the most prominent are 5.9 at 3.5 eV, 3.0 at 4.9 eV, 3.0 at 7.8 eV and 5.1 at 8.6 eV.", "The mean index rises by 0.6442 from 656 to 486 nm, for an Abbe number of 2.5, which doesn't count, since the crystal absorbs at or near those wavelengths.", "Sunlight (AM1.5G) offers 9.5 mA/cm² above the band gap of 2.27 eV, of which a film 500 nm thick on a mirror, with no reflection at its front, absorbs 7.7 by direct transitions. With only the radiative loss of a perfect absorber with that gap, a film's efficiency would be 13.8%."]}, "run_times": {"this_property": ["HSE06 single point with band energies, 2 runs (20 atoms, 24 k-points, bands at 6 k-points, spin-polarised): 4.0 to 8.7 min each on 16 vCPUs (Intel Xeon).", "PBEsol+U single point, 2 runs (20 atoms, 8 k-points, spin-polarised): 20 to 24 s each on 4 vCPUs (Intel Xeon).", "PBEsol+U search for the lowest filling of the orbitals (20 atoms, 8 k-points, spin-polarised, light settings): 7.4 min on 4 vCPUs (Intel Xeon).", "r²SCAN+U single point with independent-particle optics, 2 runs (20 atoms, 150 k-points, spin-polarised): 69 s (1 k-point for the optics, 80 empty bands) and 17 min (115 empty bands, k·p interpolation between the k-points) on 16 vCPUs (Intel Xeon).", "Together these used 8.9 vCPU-hours."]}}